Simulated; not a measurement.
{"formula": "KIrAsO6", "space_group": "P312", "property": "magnetic ordering temperature, exchange couplings and magnons", "method": {"name": "r²SCAN fit to collinear orders' energies, with a classical Monte Carlo", "program": "The DFT code and UppASD 6.0.2", "known_error": "On insulators in our tests, it came within a quarter of the measured ordering temperature for 8 of 17, and was mostly too high."}, "notes": ["These values belong to the calculated collinear order, which may well not be the real one, and another order would have others.", "The couplings are from the energies of collinear orders, with the relaxed crystal held. 16 runs were made, in cells of up to 36 atoms. The k-meshes have 36 to 108 points.", "The model leaves out anisotropy, which can hold a collinear order against a small gain.", "The Curie–Weiss temperature is much rougher than an ordering temperature, and can have the wrong sign where couplings compete.", "A coupling's neighbours are the number of such pairs that an atom of its first site has, on average.", "With the same couplings, quantum spins S would have mean-field and Curie–Weiss temperatures (S + 1)/S times as large as these classical ones.", "The values leave out spin–orbit coupling.", "The remaining notes are on the crystal's structure and ground state.", "The magnetic orders were compared without spin–orbit coupling, which is strong on Ir, and can change which is lowest.", "r²SCAN can choose the wrong magnetic order, or give one to a crystal that really has none."], "caution": "Some of these results are doubtful; see the notes after them.", "values": {"neel_temperature_K": null, "mean_field_temperature_K": null, "curie_weiss_temperature_K": -418, "model_keeps_the_order": false, "magnon_bandwidth_meV": null, "mean_spins_with_what_they_induce_μB": {"Ir": 2.9}, "chief_couplings": [{"pair": "Ir–Ir", "distance_Å": 5.02, "neighbours": 6, "spins": "67% opposed", "J_meV": -18.0}]}, "structure": {"cell": {"a": 5.017, "c": 6.02}, "sites": [["K", "1a", 0, 0, 0], ["Ir", "1d", "1/3", "2/3", 0.5], ["As", "1f", "2/3", "1/3", 0.5], ["O", "6l", 0.3817, 0.0122, 0.3277]], "relaxed_in": "r²SCAN", "starting_structure": "a calculated one from the Alexandria database"}, "ground_state": {"method": "r²SCAN", "program": "dft", "energy_above_hull_meV_per_atom": 54, "magnetic_order": "antiferromagnetic", "kind_of_order_is_decided_in_this_method": false}, "notes_on_the_results": {"notes": ["They are fitted to E = −Σ J e·e over pairs of unit vectors, so a positive J favours parallel spins. There are 5 couplings, out to 8.7 Å, which take in those of longer bonds. Of the couplings, 4 are too small to tell from none, and taken as none. The fit misses the energies by 1.0 meV per spin, where those energies span 73 meV per spin. So large a misfit could hide weak couplings that matter, so the results are rough.", "All of one atom's couplings add up to: Ir +36.0 meV. In such a sum each counts as positive where it favours this order. In the model, parallel spins lie 72 meV per spin above this order, with the structure held.", "Cooled in UppASD, the model ends in a spiral or canted state, 9.0 meV per spin below this order. That gain is 33.3% of the cooled state's energy. In that state the Ir–Ir pairs at 5.02 Å that are parallel in this order have a mean cosine of −0.50, and the Ir–Ir pairs at 5.02 Å that are opposed in this order have a mean cosine of −0.50.", "In a classical Monte Carlo (UppASD) the cooled state orders at 64 K, against 209 K in mean field. Since that state isn't the collinear order that was calculated, neither of its temperatures is given as a value. In one direction its order has next to no stiffness, since its layers or chains are hardly coupled or since couplings cancel, and a lone layer or chain of such spins never quite orders. So the Monte Carlo's figure is only an estimate: the temperature at which the order spreads across the finite sample that was simulated, or across one of its layers. Whether and where the real crystal orders would depend on its anisotropy and on quantum fluctuations, which are left out.", "The remaining notes are on the crystal's structure and ground state.", "The magnetic order is undecided, since the states that were compared may fill their orbitals differently.", "Without a U, the gap in r²SCAN of a compound with moments on an open d shell can be several times too narrow."]}, "run_times": {"this_property": ["r²SCAN single point, 14 runs (spin-polarised): from 5 s (18 atoms, 72 k-points) to 41 s (36 atoms, 40 k-points) on 16 vCPUs, summing to 5.6 min.", "r²SCAN single point, 2 runs (18 atoms, 108 k-points, spin-polarised): 23 to 41 s each on 4 vCPUs (Intel Xeon).", "UppASD, classical Heisenberg Monte Carlo temperature scan with the model's ground state (2 spins and 6 couplings per cell, supercells of some thousands of spins): 55 s on 16 vCPUs (AMD EPYC).", "Together these used 1.8 vCPU-hours."]}}